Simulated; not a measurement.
{"formula": "La2NiAs", "space_group": "Cmcm", "property": "electric field gradients and quadrupole couplings", "method": {"name": "r²SCAN+rVV10", "program": "our DFT code", "known_error": "In our tests on 74 crystals, 83 quadrupole couplings of various elements lay typically 10% from the measured ones, and within 25% four times in five, though small ones can be far off."}, "notes": ["The gradients are for atoms at rest. Vzz is the tensor's principal value of largest size. A coupling is the size of eQVzz/h, for the isotope's tabulated quadrupole moment Q (Stone, IAEA, INDC(NDS)-0833, 2021). A site's number counts its element's sites in the structure's order.", "The gradient at Ni is less sure than the known error says. In our repeats of gradients over 0.3 × 10²¹ V/m² that passed our other checks, our DFT code's and VASP's sizes differed by over a quarter at 17 of 48 sites of Ni and 12 of 44 of Ir, against 4% of all others."], "caution": "Some of these results are doubtful; see the notes after them.", "values": {"sites": {"La1": {"Vzz_1e21_V_per_m2": -7.22, "asymmetry": 1.0, "isotope": "139La", "quadrupole_coupling_size_MHz": 35.9, "highest_NQR_line_MHz": 6.88}, "La2": {"Vzz_1e21_V_per_m2": 14.2, "asymmetry": 0.04, "isotope": "139La", "quadrupole_coupling_size_MHz": 70.5, "highest_NQR_line_MHz": 15.1}, "Ni": {"Vzz_1e21_V_per_m2": 3.58, "asymmetry": 0.88, "isotope": "61Ni", "quadrupole_coupling_size_MHz": 14.0, "highest_NQR_line_MHz": 7.86}, "As": {"Vzz_1e21_V_per_m2": 1.97, "asymmetry": 0.25, "Vzz_axis": "along b (towards a neighbouring La)", "isotope": "75As", "quadrupole_coupling_size_MHz": 14.8, "highest_NQR_line_MHz": 7.49}}}, "structure": {"cell": {"a": 4.196, "b": 24.054, "c": 4.313}, "sites": [["La", "4c", 0, 0.0618, 0.25], ["La", "4c", 0, 0.3126, 0.25], ["Ni", "4c", 0, 0.4781, 0.25], ["As", "4c", 0, 0.1862, 0.25]], "relaxed_in": "r²SCAN+rVV10", "starting_structure": "a calculated one from the Alexandria database"}, "ground_state": {"method": "r²SCAN+rVV10", "program": "our DFT code", "energy_above_hull_meV_per_atom": 79, "magnetic_order": "none"}, "notes_on_the_results": {"notes": ["By Löwdin's projections, As's p orbital along the axis of Vzz holds 1.28 electrons, and the two across it 1.31 each on average. These counts move charge from anions to cations, so they compare only between sites with like neighbours, and to about 0.03 electron. In our tests an imbalance of under 0.2 electron followed the gradient poorly.", "At La1, La2 and Ni, a coarser mesh of k-points may change the gradient by up to a quarter, or by 0.04 × 10²¹ V/m² where it is small.", "Where the asymmetry is near 1, Vzz's sign and axis say little."]}, "run_times": {"this_property": ["Our DFT code, r²SCAN+rVV10 single point with electric field gradients, 2 runs (8 atoms): 23 s (880 k-points) and 42 s (1,920 k-points) on 16 vCPUs (AMD EPYC).", "Our DFT code, r²SCAN+rVV10 single point (8 atoms, 480 k-points): 26 s on 16 vCPUs (AMD EPYC).", "Together these used 24 vCPU-minutes."]}}